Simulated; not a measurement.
{"formula": "CaBO2(OH)", "space_group": "P2_1/c", "property": "Seebeck coefficient against doping and temperature", "of": {"carriers": "holes"}, "method": {"name": "Boltzmann equation at a constant relaxation time, on r²SCAN's bands with spin–orbit coupling", "program": "The DFT code and BoltzTraP2 26.3.1", "known_error": "In our only tests with gaps over 1 eV in r²SCAN, on three oxides and TiCoSb, whose gaps reach 2.2 eV, it fell short of all 14 measured coefficients, typically by a third. Our checks add no k-points between the lines that a note describes, so a value can occasionally be off by several times what they show, above all where many bands cross near an edge, as in a supercell."}, "notes": ["Each mass is that of one parabolic band with as many holes and the same conductivity or Seebeck coefficient.", "While one sign of carrier conducts, the coefficient depends on how the relaxation time changes with energy, and not on its length. The second set of values has scattering in proportion to the density of states, which in doped crystals missed measurements by more, nearly always falling short, and sometimes had the wrong sign.", "Doping only moves the Fermi level in the static crystal's bands, which is crude at 10²¹ per cm³. Phonon drag and polarons are left out, and whether the crystal can be so doped or so heated isn't calculated.", "The remaining notes are on the crystal's structure and ground state.", "The gap in r²SCAN is typically 20 to 30% too narrow, by our tests."], "caution": "Some of these results are doubtful; see the notes after them.", "values": {"net_doping_per_cm3": [1e+18, 1e+19, 1e+20, 1e+21], "seebeck_coefficient_microvolt_per_K": {"300 K": [726, 528, 332, 150], "600 K": [799, 601, 403, 207], "900 K": [825, 627, 428, 229]}, "seebeck_coefficient_with_scattering_by_density_of_states_microvolt_per_K": {"300 K": [680, 482, 285, 102], "600 K": [759, 560, 363, 171], "900 K": [800, 601, 403, 207]}, "seebeck_coefficient_by_axis_microvolt_per_K": {"best conducting": {"300 K": [733, 535, 338, 158], "600 K": [805, 606, 408, 211], "900 K": [827, 628, 430, 230]}, "second": {"300 K": [712, 514, 317, 133], "600 K": [784, 586, 388, 193], "900 K": [818, 620, 422, 224]}, "third": {"300 K": [714, 516, 317, 124], "600 K": [787, 589, 391, 198], "900 K": [836, 637, 439, 245]}}, "conductivity_over_relaxation_time_1e18_per_ohm_m_s": {"300 K": [0.008, 0.08, 0.79, 7.5], "600 K": [0.0065, 0.065, 0.65, 6.1], "900 K": [0.0052, 0.052, 0.52, 4.9]}, "conductivity_over_relaxation_time_by_axis_1e18_per_ohm_m_s": {"best conducting": {"300 K": [0.016, 0.16, 1.6, 16], "600 K": [0.014, 0.14, 1.4, 14], "900 K": [0.011, 0.11, 1.1, 11]}, "second": {"300 K": [0.0066, 0.066, 0.65, 5.7], "600 K": [0.0047, 0.047, 0.47, 4.3], "900 K": [0.0036, 0.036, 0.35, 3.3]}, "third": {"300 K": [0.00088, 0.0088, 0.087, 0.77], "600 K": [0.00062, 0.0062, 0.062, 0.56], "900 K": [0.00049, 0.0049, 0.049, 0.46]}}, "fermi_level_below_the_valence_band_top_eV": {"300 K": [-0.16, -0.1, -0.04, 0.04], "600 K": [-0.37, -0.25, -0.13, 0.0], "900 K": [-0.6, -0.43, -0.25, -0.06]}, "conductivity_mass_in_electron_masses": {"300 K": [3.5, 3.5, 3.5, 3.8], "600 K": [4.3, 4.3, 4.4, 4.6], "900 K": [5.4, 5.4, 5.5, 5.8]}, "seebeck_mass_in_electron_masses": {"300 K": [6.1, 6.1, 6.1, 6.1], "600 K": [5.3, 5.3, 5.3, 5.1], "900 K": [4.3, 4.3, 4.3, 4.1]}, "highest_power_factor_over_relaxation_time_1e10_W_per_m_K2_s": {"300 K": 17, "600 K": 26, "900 K": 26}, "doping_at_that_power_factor_per_cm3": {"300 K": 1e+21, "600 K": 1e+21, "900 K": 1e+21}, "seebeck_coefficient_at_that_power_factor_microvolt_per_K": {"300 K": 150, "600 K": 207, "900 K": 229}, "gap_of_these_bands_eV": 5.69}, "structure": {"cell": {"a": 3.549, "b": 9.538, "c": 8.035, "beta": 110.96}, "sites": [["Ca", "4e", 0.0787, 0.0073, 0.2881], ["H", "4e", 0.2032, 0.7379, 0.6481], ["B", "4e", 0.2886, 0.2369, 0.0748], ["O", "4e", -0.0085, 0.1679, 0.9318], ["O", "4e", 0.3104, 0.1204, 0.5738], ["O", "4e", 0.4793, 0.6534, 0.2903]], "relaxed_in": "r²SCAN", "starting_structure": "a calculated one from the Materials Project"}, "ground_state": {"method": "r²SCAN", "program": "dft", "energy_above_hull_meV_per_atom": 0, "magnetic_order": "none"}, "notes_on_the_results": {"notes": ["The bands have a gap of 5.69 eV, against a gap of 5.69 eV without spin–orbit coupling.", "Within 0.3 eV of their top, the valence bands have maxima at Γ (one valley) and at the zone-boundary point k = (0, 0.5, 0) (one valley, 0.10 eV lower). Here k is in the reciprocal axes of the conventional cell. Valleys with a barrier of under 15 meV between them count as one. Where two bands cross, the interpolation can make the crossing look like a valley.", "The sums count the calculated bands' states within 1.2 eV of the band edges, with BoltzTraP2's limit on the Fermi function's argument (fd._FD_XMAX) set to 60. For the second set, our script finds the mean squared velocity at each energy in bins of 0.005 meV, on up to eight randomly shifted k-meshes.", "BoltzTraP2 interpolated the bands from 683 k-points that symmetry leaves distinct, and misses further points near the edges by about 1 meV. The crystal's lattice planes lie up to 9.5 Å apart, so each k-point near a band edge was put on a line of 12 across the zone, at right angles to those planes. As a check, the sums were repeated with lines of half as many, and with a Fourier series that is smoother from one line to the next, each time with other random shifts. That changes the given tables of Seebeck coefficients and conductivities by 4% or less, with a coefficient's size taken as at least 86 μV/K and at most 500.", "The values without an axis are for grains of all orientations side by side. In so low a symmetry the axes are the conductivity's principal ones, which are found anew at each doping and temperature. It can conduct under 5% as well along the third as it does at best, so the coefficient there is of little use.", "The highest power factor is sought among the dopings of 10¹⁷ to 10²¹ per cm³ that give the coefficient the carriers' own sign, and leave the Fermi level within 0.5 eV of the gap. At 300, 600 and 900 K it is still rising at one of those limits.", "The remaining notes are on the crystal's structure and ground state.", "Learned potentials relaxed some other structures of this formula and put them higher, and DFT didn't calculate them, so one may still be lower."]}, "run_times": {"this_property": ["r²SCAN+SOC single point with band energies, 3 runs (24 atoms, 40 k-points): from 29 s (bands at 56 k-points) to 64 s (bands at 186 k-points) on 16 vCPUs (AMD EPYC), summing to 2.0 min.", "r²SCAN+SOC single point with band energies, 2 runs (24 atoms, 40 k-points): 90 s (bands at 217 k-points) and 91 s (bands at 218 k-points) on 16 vCPUs (Intel Xeon).", "BoltzTraP2, band interpolation and Boltzmann transport, 3 runs (24 atoms, 15 bands): from 34 s to 44 s (both of those: 683 irreducible k-points) on 4 vCPUs (AMD EPYC), summing to 2.0 min.", "BoltzTraP2, band interpolation and search for valleys (24 atoms, 15 bands, 254 irreducible k-points): 3 s on 4 vCPUs (AMD EPYC).", "Together these used 89 vCPU-minutes."]}}